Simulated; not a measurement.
{"formula": "Cs2CoVSe4", "space_group": "Fddd", "property": "refractive index and optical absorption", "method": {"name": "r²SCAN+rVV10 by independent particles, moved to HSE06's gap, without excitons, local fields, phonons or spin–orbit coupling", "program": "dft", "known_error": "We have no test on magnets, and in our tests on 54 other crystals with direct gaps over 1.2 eV, it missed the refractive index measured below the gap by 3% on average."}, "notes": ["In a magnet one shift for all transitions is crude, and those within an ion's own shell, which colour many such crystals, are missing. Its magnetic order, with its orbitals, has less symmetry than the given structure, and so adds to any difference between polarisations. Domains, or warmth, would average that part out.", "HSE06 can open a false gap in a magnetic chalcogenide, pnictide or intermetallic compound of V, Cr, Fe, Co or Ni that is really a metal, or make a real gap far too wide: in one of our tests three times the measured one.", "The onsets share the error of HSE06's gap. In our tests on 44 magnetic insulators of 3d metals, HSE06 missed the measured gap, mostly an edge of absorption, by 0.7 eV on average, and was usually too wide.", "The remaining notes are on the crystal's structure and ground state.", "r²SCAN's large moments can open a gap in a chalcogenide or pnictide of Fe, Co or Ni that is really a metal, as FeSe is, though a real gap may also be over twice as wide.", "r²SCAN+rVV10 can choose the wrong magnetic order, or give one to a crystal that really has none."], "caution": "Some of these results are doubtful; see the notes after them.", "values": {"refractive_index_at_long_wavelengths": 2.55, "electronic_permittivity": 6.5, "refractive_index_at_589_nm": 2.57, "refractive_index_at_589_nm_by_polarisation": {"along a": 2.72, "along b": 2.52, "along c": 2.52}, "birefringence_at_long_wavelengths": 0.689, "birefringence_at_589_nm": 0.206, "abbe_number": null, "onset_of_direct_absorption_at_1_per_μm_eV": 1.06, "onset_above_band_gap_eV": 0.01, "onset_of_direct_absorption_at_10_per_μm_eV": 1.58, "direct_absorption_at_589_nm_per_μm": 7.6, "efficiency_of_an_ideal_solar_cell_0.5_μm_thick_by_direct_absorption_percent": 31.4}, "structure": {"origin_choice": 2, "cell": {"a": 5.646, "b": 14.284, "c": 25.046}, "sites": [["Cs", "16g", 0.125, 0.125, 0.447], ["Co", "8a", 0.125, 0.125, 0.125], ["V", "8b", 0.125, 0.125, 0.625], ["Se", "32h", 0.1174, 0.2825, 0.9276]], "relaxed_in": "r²SCAN+rVV10", "starting_structure": "a guess, made by putting other elements into another crystal's structure, and relaxing or resizing it with learned potentials"}, "ground_state": {"method": "r²SCAN+rVV10", "program": "dft", "energy_above_hull_meV_per_atom": 0, "magnetic_order": "antiferromagnetic", "kind_of_order_is_decided_in_this_method": false}, "notes_on_the_results": {"notes": ["Every transition is moved up by 0.28 eV, which makes the least direct gap 1.06 eV, as in HSE06. That is also its band gap, to within 0.02 eV.", "The transition across r²SCAN+rVV10's least direct gap is weak: its Kane energy 2|p|²/m is 0.03 eV, as a mean over polarisations (0.01 along a, 0.00 along b and 0.08 along c). That is summed over the 2 transitions within about 0.03 eV of the lowest. The first transition at that point whose mean Kane energy is 1 eV or more lies 1.61 eV higher.", "Some polarisation reaches 1 per μm at 1.06 eV, and at 1.17 eV all of them do, a spread of 0.12 eV. By axis, it is first reached at 1.07 eV along a, 1.17 eV along b and 1.06 eV along c.", "Up to 8 eV, the mean ε₂, smoothed by 0.1 eV, has 5 peaks, of which the lowest in energy and the most prominent are 2.5 at 1.2 eV, 3.7 at 1.6 eV, 5.4 at 3.4 eV and 4.3 at 5.0 eV.", "Light of 589 nm lies above the direct gap, so the index there is the real part of a complex one, which we haven't tested and which can change fast with the wavelength. The mean index rises by 0.3303 from 656 to 486 nm, for an Abbe number of 4.7, which doesn't count, since the crystal absorbs at or near those wavelengths.", "Sunlight (AM1.5G) offers 45.4 mA/cm² above the band gap of 1.05 eV, of which a film 500 nm thick on a mirror, with no reflection at its front, absorbs 44.8. With only the radiative loss of a perfect absorber with that gap, a film's efficiency would be 31.4%.", "The order of its spins splits polarisations that the given structure makes alike, so the spread of the onsets is unsure, and the birefringence may owe something to that order.", "The remaining notes are on the crystal's structure and ground state.", "The magnetic order is undecided, since the lowest states are too close to rank with confidence.", "In its magnetic order, a distortion strains the crystal by up to 1.3% and shifts atoms by up to 0.08 Å, which is averaged out in the structure that is given."]}, "run_times": {"this_property": ["HSE06 single point with band energies, 2 runs (32 atoms, 6 k-points, bands at 6 k-points, spin-polarised): 3.0 to 3.2 min each on 32 vCPUs (Intel Xeon).", "PBEsol+U single point, 2 runs (32 atoms, 3 k-points, spin-polarised): 19 to 21 s each on 4 vCPUs (Intel Xeon).", "PBEsol+U search for the lowest filling of the orbitals (32 atoms, 3 k-points, spin-polarised, light settings): 3.2 min on 16 vCPUs (Intel Xeon).", "r²SCAN+rVV10 single point with independent-particle optics (32 atoms, 60 k-points, 30-point k-mesh for the optics, 438 bands, k·p interpolation between the k-points, spin-polarised): 7.7 min on 16 vCPUs (Intel Xeon).", "r²SCAN+rVV10 single point with independent-particle optics (32 atoms, 60 k-points, 1 k-point for the optics, 91 empty bands, spin-polarised): 7.2 min on 16 vCPUs (Intel Xeon).", "Together these used 8.2 vCPU-hours."]}}